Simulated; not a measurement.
{"formula": "BaGa4O7", "space_group": "Pmn2_1", "property": "point defect", "of": {"defect": "O vacancy", "site": ["O", "4b", 0.1265, 0.7232, 0.8597]}, "method": {"name": "DD-RSH-CAM supercell at one k-point, with the atoms held where r²SCAN left them after a search in PBEsol, and corrected for its size", "program": "VASP 6.6.1, with our DFT code for the band gap and the permittivities, and pydefect 0.10.1 for the correction", "known_error": "Seven anion vacancies' levels were 0.2 eV from measured ones on average."}, "notes": ["Only the nearest neighbours are listed, so longer bonds may be left out.", "In our tests on nine oxides of Zn, Cd or main-group metals, DD-RSH-CAM's gap was always wider than the measured one, by 0.7 eV on average. So this gap may be too wide, and levels may lie nearer one edge or both than is given.", "The remaining notes are on the crystal's structure and ground state.", "The gap in r²SCAN is typically 20 to 30% too narrow, by our tests."], "caution": "Some of these results are doubtful; see the notes after them.", "values": {"host_band_gap_eV": 6.49, "stable_charges": [2, 0], "further_charges_may_be_stable": true, "transition_levels": [{"charges": "+2/0", "above_valence_band_eV": 4.28, "below_conduction_band_eV": 2.2}]}, "structure": {"cell": {"a": 13.109, "b": 5.237, "c": 4.985}, "sites": [["Ba", "2a", 0, 0.1772, 0], ["Ga", "4b", 0.1172, 0.6782, 0.4955], ["Ga", "4b", 0.249, 0.1871, 0.4841], ["O", "2a", 0, 0.8244, 0.3799], ["O", "4b", 0.1265, 0.7232, 0.8597], ["O", "4b", 0.1282, 0.3399, 0.4109], ["O", "4b", 0.2319, 0.8505, 0.3551]], "relaxed_in": "r²SCAN", "starting_structure": "a calculated one from the Alexandria database"}, "ground_state": {"method": "r²SCAN", "program": "our DFT code", "energy_above_hull_meV_per_atom": 37, "magnetic_order": "none"}, "notes_on_the_results": {"notes": ["Charges from +2 to 0 were calculated, in a supercell of 96 atoms whose images lie 10.5 Å apart. There, at one mean-value k-point, away from Γ, VASP relaxed ten defect structures with PBEsol, and then, with r²SCAN, the best at each charge that the defect held. A relaxation stops, often at its first step in the second functional, once it is predicted to gain under 4 meV more in the first or 8 meV in the second, and that gain is counted. One that runs out of steps may have up to 50 meV left. The size correction (after Kumagai and Oba) uses a static permittivity of 10.8 to 15.2 by axis. Of three sites it is on the one that is lowest at a charge of +2, by 1.66 and 1.75 eV in PBEsol. Its other charges were started only there, and on another site its levels may differ. Of the four sites that O has, only three were calculated.", "VASP then ran DD-RSH-CAM on three of the defect's structures and on the perfect cell, with the atoms held. Those are the states that were stable in r²SCAN or might become so, and the hybrid hasn't tested any other charge. The valence-band top is the perfect cell's highest level, moved by r²SCAN's step from its k-point to the true top, and the gap of 6.5 eV is DD-RSH-CAM's by our DFT code. DD-RSH-CAM's share of exact exchange falls from 100% at short range to 30% at long range, which is the inverse of the crystal's electronic permittivity, and is half way between at 0.4 Å.", "As the Fermi level rises through the gap, the defect's charge goes from +2 to 0. (+2/0) lies 4.28 eV above the valence-band top and 2.20 eV below the conduction-band bottom. It takes more than one electron at once (negative U), and there the charge +1 lies 0.98 eV higher. No negative state was found to be stable in the gap.", "Counting from the valence-band top, the study from r²SCAN's energies, in HSE06's gap of 4.6 eV, has (+2/0) at 2.65 eV. That puts (+2/0) 1.93 eV below HSE06's conduction-band bottom.", "At a charge of +2, one Ga atom nearby moves 1.1 Å away from the site, and then has 4 O at 1.79 to 1.99 Å, while one other Ga atom moves 0.9 Å away from the site. At a charge of 0, its 2 nearest Ga (at first 1.81 to 1.83 Å away) move about 0.3 Å inwards.", "At a charge of 0, DD-RSH-CAM leaves a force of 1.0 eV/Å, net of any in the perfect cell, on an atom, so that state might gain up to some tenths of an eV by relaxing.", "No run was made at a negative charge, since the search stops where PBEsol shows no level of the defect's own for more electrons, so such a state isn't ruled out.", "The remaining notes are on the crystal's structure and ground state.", "The crystal lies 37 meV per atom above another structure of this formula, one built by analogy with a form of BaFe₄O₇, in space group P6_3/m."]}, "run_times": {"this_property": ["Our DFT code, r²SCAN DFPT permittivity and Born charges with their ground state (24 atoms, 32 k-points, further k-points of its own for the field's response): 42 s on 16 vCPUs (AMD EPYC).", "Our DFT code, RPA@r²SCAN dielectric matrix at one q-point with its ground state (24 atoms, 4 k-points, 1,428 empty bands, 150 eV screening cutoff): 1.9 min on 16 vCPUs (AMD EPYC).", "Our DFT code, DD-RSH-CAM single point (24 atoms, 18 k-points): 2.1 min on 16 vCPUs (Intel Xeon).", "Our DFT code, r²SCAN single point (24 atoms, 32 k-points): 17 s on 4 vCPUs (AMD EPYC).", "Our DFT code, HSE06 single point (24 atoms, 18 k-points): 84 s on 16 vCPUs (AMD EPYC).", "Our DFT code, r²SCAN single point with band energies (24 atoms, 64 k-points, bands at 4 k-points): 24 s on 4 vCPUs (AMD EPYC).", "Our DFT code, r²SCAN DFPT Γ-point phonons, permittivity and Born charges with their ground state (24 atoms, 32 k-points, further k-points of its own for the field's response): 2.0 min on 16 vCPUs (AMD EPYC).", "pydefect, finite-size charge corrections, 10 runs: 2 to 3 s each on 4 vCPUs (AMD EPYC), summing to 26 s.", "Its runs, timed or not, include those on the perfect crystal, and the semilocal search for the defect's structures."]}}